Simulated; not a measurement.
{"formula": "LiNbO3", "space_group": "Pnma", "property": "spin–orbit splittings at the band edges", "method": {"name": "r²SCAN with spin–orbit coupling", "program": "dft", "known_error": "In our tests on 11 semiconductors with no atom heavier than tellurium, r²SCAN's split-off energies were typically 5% under the measured ones (in Carrier and Wei, arXiv:cond-mat/0403409), while its gaps are usually too narrow, and its spin splittings have had only one test against measurement (Sakano et al., arXiv:1205.3005)."}, "notes": ["The bands, and so the gap, were made self-consistent with spin–orbit coupling, with no atom moved.", "The crystal has an inversion, which with time reversal keeps every level twofold, so no band's spins are split.", "Coordinates of k are in the reciprocal axes of the conventional cell.", "The remaining notes are on the crystal's structure and ground state.", "The gap in r²SCAN is typically 20 to 30% too narrow, by our tests."], "values": {"r²SCAN_gap_without_the_coupling_eV": 2.99, "r²SCAN_gap_with_the_coupling_eV": 2.97, "valence_top_at": "near k = (0.11, 0.33, 0.19)", "conduction_bottom_at": "Γ", "valence_spin_splitting_meV": 0, "valence_spin_splitting_coefficient_α_eV_Å": 0, "conduction_spin_splitting_meV": 0, "conduction_spin_splitting_coefficient_α_eV_Å": 0}, "measured": ["Measured on LiNbO3 (R3c): band gap 4.0 eV (approximate).", "Measured on LiNbO3 (R3c): optical gap 3.78 eV.", "Measured on LiNbO3 (R3c): optical gap 3.83 eV (optical absorption)."], "structure": {"cell": {"a": 5.411, "b": 7.534, "c": 5.174}, "sites": [["Li", "4c", 0.0055, 0.25, 0.4994], ["Nb", "4a", 0, 0, 0], ["O", "4c", 0.4662, 0.25, 0.6177], ["O", "8d", 0.1903, 0.5597, 0.6843]], "relaxed_in": "r²SCAN", "starting_structure": "a calculated one from the Open Quantum Materials Database"}, "ground_state": {"method": "r²SCAN", "program": "dft", "energy_above_hull_meV_per_atom": 38, "magnetic_order": "none"}, "notes_on_the_results": {"notes": ["Without the coupling, neither edge is a threefold level that lies clear of the other bands, so no split-off energy is given.", "The remaining notes are on the crystal's structure and ground state.", "The crystal lies 38 meV per atom above another structure of this formula, a measured one (COD 2101175) in space group R3c."]}, "run_times": {"this_property": ["r²SCAN+SOC single point with band energies (20 atoms, 54 k-points, with a search for the band edges over many further k-points): 12 s on 16 vCPUs (AMD EPYC)."]}}